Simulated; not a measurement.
{"formula": "La2AgAuGe2", "space_group": "P3m1", "property": "Mössbauer parameters", "of": {"nucleus": "197Au"}, "method": {"name": "r²SCAN", "program": "dft", "known_error": "Those of linear gold(I) were 11 to 38% too small, and those of square-planar gold(III) up to 1.9 mm/s off, most of all where the measured one is near zero."}, "notes": ["Spin–orbit coupling is left out, which can move the gradients at and beside Au. In our tests it moved some heavy elements' by next to nothing, and Bi's in Bi₂Se₃ by over half.", "The line was fitted to shifts from −1.47 to +2.45 mm/s, so one outside that range may be further off."], "values": {"sites": {"Au": {"isomer_shift_mm_per_s": null, "quadrupole_splitting_mm_per_s": 4.48, "Vzz_1e21_V_per_m2": 42.2, "asymmetry": 0, "Vzz_axis": "along c"}}}, "structure": {"cell": {"a": 4.524, "c": 8.123}, "sites": [["La", "1a", 0, 0, 0], ["La", "1a", 0, 0, 0.4976], ["Ag", "1b", "1/3", "2/3", 0.7378], ["Au", "1c", "2/3", "1/3", 0.238], ["Ge", "1b", "1/3", "2/3", 0.2759], ["Ge", "1c", "2/3", "1/3", 0.7729]], "relaxed_in": "r²SCAN", "starting_structure": "a calculated one from the Open Quantum Materials Database"}, "ground_state": {"method": "r²SCAN", "program": "dft", "energy_above_hull_meV_per_atom": 2, "magnetic_order": "none"}, "notes_on_the_results": {"notes": ["The parameters are for atoms at rest. Velocities are for the γ ray of 77.3 keV. The splitting has the sign of eQVzz, for the ground level's tabulated quadrupole moment Q of +547 mb (Stone, IAEA, INDC(NDS)-0833, 2021).", "At Au the isomer shift comes out as +4.01 mm/s.", "By Löwdin's projections in the DFT code, Au's d orbitals hold 9.56 electrons, and dxy + dx²−y² − (dxz + dyz)/2 − dz² is −0.07, with z along the axis of Vzz. These counts move charge from anions to cations, so they compare only between sites with like neighbours, and to about 0.03 electron. A positive imbalance makes Vzz more positive, but uneven p orbitals, which aren't counted, often outweigh it.", "The isomer shift is against a source in Pt, from the density at the nucleus by a straight line that is fitted to the measured shifts of 12 sites. It misses those by nearly a fifth of their range, so the shift isn't given as a value."]}, "run_times": {"this_property": ["r²SCAN single point with electric field gradients (6 atoms, 3,240 k-points): 55 s on 4 vCPUs (Intel Xeon).", "r²SCAN single point with electric field gradients on a coarser k-mesh as a check (6 atoms, 1,536 k-points): 70 s on 4 vCPUs (Intel Xeon).", "r²SCAN single point (6 atoms, 726 k-points): 29 s on 4 vCPUs (AMD EPYC).", "Together these used 10 vCPU-minutes."]}}